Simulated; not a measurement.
{"formula": "CrMn5Ru2", "space_group": "C2", "property": "relaxed structure and formation energy", "method": {"name": "r²SCAN", "program": "dft", "known_error": "On magnetic metals in our tests, it missed measured formation enthalpies by 0.08 eV per atom and volumes by 2% on average. Its competing phases and elements may have used any of our builds. Put on one zero, their energies agreed within 0.13 meV per atom in nine of ten, but about one magnetic run in fifty ended in another state."}, "notes": ["A learned potential took the relaxation's first steps, and DFT finished it. No distortion of lower symmetry was looked for, except any that an order of spins or orbitals brings, so the crystal may be unstable against one.", "The hull is built from a list of measured and predicted phases of these elements, in the same method. Most of those were relaxed by a learned potential and then loosely by DFT, which in a few left the potential's cell as it was.", "In our tests the cohesive energies of 22 transition metals missed by 0.4 eV per atom on average, and a compound carries its elements' errors in proportion.", "The states at the Fermi level are averaged over about 0.1 eV.", "A label such as Mn1 counts that element's sites, in the structure's order.", "Our list of phases has no other structure of this formula, so none was compared.", "r²SCAN puts the magnetic metals Cr, Fe and Co too low in energy beside many of their compounds, so one that has been made can seem unstable, most of all where that element is among its competing phases. In our tests, the formation energies of CoSb, Co₂P, Zr₂Co, HfCo₂, FeGe, FeSi and Cr₃Si lay about 0.1 to 0.2 eV per atom above measured ones, but those of Pt's alloys with Cr or Fe (CrPt₃, FePt, FePt₃ and Fe₃Pt) lay about as far below.", "r²SCAN can give a metal moments that are too large, or that the real one lacks, and can choose the wrong order.", "r²SCAN's large moments on Mn made several metals' volumes over 5% too large in our tests."], "caution": "Some of these results are doubtful; see the notes after them.", "values": {"formation_energy_eV_per_atom": -0.107, "energy_above_hull_meV_per_atom": 46, "cohesive_energy_eV_per_atom": 4.14, "band_gap_eV": 0.0, "states_at_fermi_level_per_eV_per_atom": 0.57, "unenhanced_sommerfeld_coefficient_mJ_per_K2_per_mol_of_atoms": 1.34, "density_g_per_cm3": 8.0, "volume_Å3_per_atom": 13.72, "magnetic_order": "antiferromagnetic", "kind_of_order_is_decided_in_this_method": true, "net_moment_μB_per_formula_unit": 0.0, "dimensions_of_bonding": 3, "is_polar": true, "nearest_neighbours_Å": {"Cr–Mn": 2.56, "Mn–Mn": 2.58, "Mn–Ru": 2.6}, "neighbours": {"Cr": "8 Mn (2 at 2.56, 4 at 2.62 and 2 at 2.92 Å) and 4 Ru (2 at 2.65 and 2 at 2.91 Å)", "Mn1": "6 Mn (2 at 2.58, 2 at 2.62 and 2 at 2.91 Å), 2 Cr at 2.62 Å and 4 Ru (2 at 2.67 and 2 at 2.89 Å)", "Mn2": "2 Cr at 2.62 Å, 6 Mn (2 at 2.62, 2 at 2.63 and 2 at 2.92 Å) and 4 Ru (2 at 2.67 and 2 at 2.83 Å)", "Mn3": "8 Mn (2 at 2.60, 4 at 2.62 and 2 at 2.95 Å) and 4 Ru (2 at 2.66 and 2 at 2.83 Å)", "Mn4": "2 Cr at 2.56 and 2.92 Å, 6 Mn at 2.58 to 2.95 Å and 4 Ru at 2.60 to 2.63 Å", "Ru": "10 Mn at 2.60 to 2.89 Å and 2 Cr at 2.65 and 2.91 Å"}, "shortest_distances_of_other_pairs_Å": {"Ru–Ru": 3.25}, "lowest_mixture_of_other_formulas": [{"formula": "Mn3Ru", "space_group": "P4/mmm", "share_of_atoms": 0.5, "formation_energy_eV_per_atom": -0.151, "structure_is_from": "our own calculations"}, {"formula": "CrMn2Ru", "space_group": "Fm-3m", "share_of_atoms": 0.5, "formation_energy_eV_per_atom": -0.155, "structure_is_by_analogy": true}], "energy_above_that_mixture_meV_per_atom": 46}, "structure": {"cell": {"a": 5.232, "b": 8.211, "c": 5.234, "beta": 102.51}, "sites": [["Cr", "2a", 0, 0, 0], ["Mn", "2a", 0, 0.5065, 0], ["Mn", "2b", 0, 0.0097, 0.5], ["Mn", "2b", 0, 0.495, 0.5], ["Mn", "4c", 0.2419, 0.7548, 0.2424], ["Ru", "4c", 0.2483, 0.2519, 0.2563]], "relaxed_in": "r²SCAN", "before_relaxation": {"source": "a calculated one from the Alexandria database", "space_group": "P2", "cell": {"a": 4.451, "b": 5.259, "c": 4.49, "beta": 108.2}, "sites": [["Cr", "1a", 0, 0, 0], ["Mn", "1a", 0, 0.4953, 0], ["Mn", "1b", 0, 0.2502, 0.5], ["Mn", "1b", 0, 0.7469, 0.5], ["Mn", "1c", 0.5, 0.2592, 0], ["Mn", "1d", 0.5, 0.4971, 0.5], ["Ru", "1c", 0.5, 0.7501, 0], ["Ru", "1d", 0.5, 0.0063, 0.5]]}}, "notes_on_the_results": {"notes": ["The crystal's relaxation began in space group P2 with 8 atoms in the primitive cell, and didn't keep that symmetry.", "The formation energy is relative to antiferromagnetic bcc Cr, antiferromagnetic δ-Mn (lower in r²SCAN than its usual form) and hcp Ru."]}, "run_times": {"relaxation_and_ground_state": ["The learned potential PET-OMat, first guess at the structure, which DFT may not use (8 atoms): 11 s on 4 vCPUs (AMD EPYC).", "r²SCAN single point (8 atoms, 5×5×5 k-mesh, spin-polarised): 4.2 min on 4 vCPUs (Intel Xeon).", "r²SCAN single point (8 atoms, 320 k-points, spin-polarised, light settings): 2.3 min on 16 vCPUs (Intel Xeon).", "r²SCAN relaxation, 12 runs (spin-polarised): from 27 s (8 atoms, 360 k-points, 6 steps) to 5.1 min (16 atoms, 200 k-points, 16 steps) on 16 vCPUs, summing to 21 min.", "r²SCAN single point, 42 runs (8 atoms, spin-polarised, light settings): from 23 s to 74 s (both of those: 300 k-points) on 4 vCPUs (Intel Xeon), summing to 35 min.", "r²SCAN single point, 33 runs (spin-polarised): from 15 s (8 atoms, 336 k-points, light settings) to 2.9 min (16 atoms, 440 k-points) on 16 vCPUs, summing to 25 min.", "r²SCAN single point, with its SCF unconverged (8 atoms, 320 k-points, spin-polarised, light settings): 16 min on 4 vCPUs (Intel Xeon).", "r²SCAN single point with band energies, 2 runs (16 atoms, 384 k-points, spin-polarised): 2.6 min (bands at 258 k-points) and 2.8 min (bands at 259 k-points) on 16 vCPUs (Intel Xeon).", "Together these used 18 vCPU-hours."]}}